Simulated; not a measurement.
{"material": "amorphous SiO₂/largely crystalline HfO₂ with an oxide layer of 75% Rb and 25% U", "family": "dipole layers between amorphous silica and largely crystalline hafnia", "design": {"dopant": "Rb", "codopant": "U", "share": 25}, "added_cations_1e14_per_cm2": {"Rb": 5.44, "U": 1.81}, "method": "Learned potentials made this structure. NEP89 quenched the two films, and PET-MAD relaxed them, and then, with every mass set to 25 u, melted the middle of the stack at 5000 K, held it at 3200 K for 4.5 ps, cooled it to 1400 K in 9 ps and then to 100 K, and relaxed it. r²SCAN at 500 eV (PAW, Γ point, dipole correction) then relaxed it for up to 12 steps, towards 0.12 eV/Å. Atoms tagged 0 stayed where the potentials put them, and those tagged 2 moved as one body. The undoped stacks' and crystalline oxides' values were calculated beforehand in the DFT code, with the same PAW files. A threshold shift is the vacuum step of a blank, which is the same stack with a layer of HfO₂, less this stack's.", "check_against_measurements": "This method missed its check: for six elements, differences between mean shifts were 0.32 V off, where 0.25 was allowed and predicting no change gives 0.44. That supports a large change's direction, and not its size. The other quantities are unchecked. No measured shift was compared for Rb. No measured shift was compared for U.", "limits": "There is no silicon channel, gate metal or fixed charge, and the layer was put at the interface by hand. The potentials have no explicit long-range electrostatics. PET-MAD's energies favour large dipoles more than r²SCAN's do, so it probably exaggerates differences between layers. The slab's free faces can set its gap. The melt's height is fixed by an assumed volume for each oxide, which the added thickness mostly repeats.", "note": "This is one small glass. Its step scatters from glass to glass by 0.6 to 1.2 V, depending on the layer, so only the mean of many is a prediction. A state's shares are as the DFT code divides it among the atoms, and another division would give other shares.", "zero_of_the_shifts": "The blank only adds HfO₂ to HfO₂, which should shift nothing, yet its vacuum step lies 0.26 ± 0.05 V from that of the stack with no layer, for an unknown cause. So the zero of these shifts is unsure by about that much, and those from the blank were mostly more negative than the measured ones.", "threshold_shift_of_all_cells_V": {"mean": -1.321, "standard_error": 0.109, "cells": 113, "mean_from_the_stack_with_no_layer": -1.048}, "r2SCAN": {"vacuum_step_hafnia_less_silica_eV": -0.353, "slab_gap_eV": 1.862, "highest_filled_state_shares": {"Si": 0.0, "O": 0.95, "Hf": 0.05, "Rb": 0.0, "U": 0.0}, "lowest_empty_state_shares": {"Si": 0.0, "O": 0.1, "Hf": 0.0, "Rb": 0.0, "U": 0.89}, "threshold_shift_V": -1.273, "largest_force_left_eV_per_angstrom": 0.109, "dopants": {"Rb": {"effective_coordination_number": 5.27, "oxygen_bond_angstrom": 2.91, "share_of_its_oxygens_on_Si": 0.58, "share_of_its_oxygens_on_Hf": 0.38}, "U": {"effective_coordination_number": 4.97, "oxygen_bond_angstrom": 2.038, "share_of_its_oxygens_on_Si": 0.22, "share_of_its_oxygens_on_Hf": 0.44}}, "Si_O_Si_bridges": 44, "oxygens_on_one_Si": 8, "O_O_bonds": 0}, "structure_from_the_learned_potentials": {"cell_angstrom": [10.5, 10.5, 30.0], "elements": "Si Si O O Si O O Si O Si Si Si O O O O Si Si O O O O Si O O O O O Si O Si O O O O O Si O Si O Si O O O O O O O O O Si O Si Si Si Si O Si O O O O O Si Si O O O O O O Si O O O O O O Hf O O O O O Hf O O Hf O Hf O O Hf O O O Hf Hf O Hf Hf O O Hf O O O O Hf Hf O Hf Hf Hf O O O O Hf O O O O O O O Hf O Hf Hf O O Hf O O O O Hf Hf Hf O Hf O O Rb Rb Rb O U O Rb Rb O O O U Rb O O O O", "tags": "10011110111001011101001010100101101010011100011111101000111000010011101011221221211222222111112112122221121222212121111222111111212221212121112211111111111111111", "positions_angstrom": [[7.044, 4.722, 13.206], [10.06, 7.42, 6.444], [2.42, 7.739, 7.583], [3.614, 8.195, 9.922], [0.768, 0.968, 12.096], [0.645, 3.516, 9.567], [6.429, 5.744, 10.187], [6.4, 3.985, 6.991], [5.778, 9.91, 10.766], [2.494, 2.748, 17.167], [6.623, 2.266, 11.696], [7.18, 6.887, 6.138], [9.618, 8.591, 7.496], [5.245, 1.518, 12.179], [2.889, 2.609, 8.507], [0.688, 9.184, 9.782], [10.198, 3.622, 10.861], [7.281, 4.39, 9.778], [6.654, 5.325, 6.048], [0.156, 4.832, 11.876], [2.307, 5.9, 5.787], [6.117, 7.909, 5.407], [5.06, 5.488, 11.072], [0.992, 3.598, 6.981], [4.081, 4.536, 10.16], [8.722, 7.001, 5.578], [1.858, 7.998, 11.872], [6.251, 1.048, 8.555], [8.091, 9.01, 7.861], [6.893, 5.134, 14.728], [3.432, 8.661, 8.433], [1.803, 0.773, 10.796], [2.082, 5.701, 15.027], [0.709, 1.144, 8.428], [5.577, 4.814, 12.472], [4.889, 4.062, 7.56], [9.784, 6.089, 12.485], [2.571, 5.163, 8.261], [4.986, 8.916, 6.032], [9.35, 4.764, 16.241], [1.5, 0.05, 9.352], [10.488, 9.971, 12.149], [0.806, 8.001, 5.54], [0.138, 6.085, 7.205], [6.625, 2.439, 6.41], [6.143, 10.06, 13.613], [7.586, 1.159, 10.968], [8.193, 5.658, 12.526], [10.24, 2.195, 11.63], [8.744, 4.128, 10.372], [3.434, 8.113, 11.506], [2.778, 10.134, 8.426], [0.46, 8.64, 11.31], [1.266, 2.675, 8.316], [3.678, 4.028, 8.627], [6.469, 0.862, 6.93], [4.262, 6.738, 11.76], [5.318, 10.316, 12.31], [7.349, 3.092, 12.928], [7.447, 4.266, 8.19], [7.717, 10.283, 6.874], [4.834, 8.659, 7.639], [3.55, 8.438, 5.346], [6.861, 0.193, 9.856], [1.484, 5.181, 7.035], [7.299, 7.582, 7.624], [1.385, 1.295, 13.498], [7.919, 9.574, 9.356], [6.333, 3.244, 10.435], [5.354, 0.035, 6.005], [3.921, 9.416, 12.351], [2.321, 7.546, 5.968], [1.682, 1.316, 17.225], [0.315, 2.596, 19.129], [3.668, 4.358, 24.603], [6.113, 7.852, 24.651], [10.329, 0.777, 20.737], [6.432, 6.1, 22.839], [7.549, 0.852, 23.119], [5.106, 7.892, 20.727], [3.712, 6.097, 22.642], [7.878, 9.631, 19.028], [10.35, 4.424, 20.743], [8.966, 9.6, 22.642], [7.55, 4.351, 23.125], [8.92, 7.852, 24.599], [3.666, 0.853, 24.594], [2.301, 7.849, 23.12], [6.108, 0.848, 24.644], [9.318, 2.582, 20.529], [7.818, 7.801, 20.915], [1.628, 7.696, 17.005], [9.264, 9.553, 20.484], [7.961, 2.471, 19.052], [8.914, 0.854, 24.595], [6.644, 7.407, 17.067], [9.269, 6.114, 20.486], [10.214, 6.1, 24.228], [5.509, 6.056, 19.119], [2.301, 4.351, 23.125], [4.966, 9.598, 24.222], [6.431, 2.602, 22.836], [1.186, 9.601, 22.841], [6.576, 4.224, 19.358], [7.837, 0.817, 21.049], [6.112, 4.347, 24.654], [8.008, 6.061, 18.89], [8.96, 2.605, 22.642], [4.963, 6.099, 24.23], [2.298, 0.852, 23.123], [3.711, 2.608, 22.644], [4.029, 6.094, 20.551], [7.553, 7.85, 23.124], [4.003, 2.583, 20.526], [1.182, 6.1, 22.833], [2.576, 7.868, 20.953], [6.689, 4.363, 17.287], [5.096, 4.282, 20.803], [1.285, 0.727, 19.201], [8.918, 4.358, 24.6], [3.714, 9.598, 22.638], [1.181, 2.601, 22.833], [2.563, 0.928, 20.862], [0.15, 9.58, 18.886], [2.708, 6.106, 19.054], [5.471, 2.479, 19.016], [1.402, 7.861, 19.178], [9.456, 7.307, 16.421], [10.213, 9.6, 24.229], [1.336, 4.424, 19.289], [0.863, 7.848, 24.65], [0.857, 0.852, 24.652], [4.963, 2.601, 24.229], [2.659, 9.582, 18.985], [0.861, 4.348, 24.65], [7.842, 4.366, 20.96], [3.67, 7.851, 24.593], [3.972, 9.597, 20.497], [10.212, 2.601, 24.227], [6.546, 7.908, 19.253], [2.569, 4.302, 20.973], [6.606, 0.806, 19.485], [6.437, 9.599, 22.831], [8.96, 6.102, 22.642], [2.904, 10.157, 15.287], [4.227, 5.706, 16.636], [8.412, 8.844, 13.877], [10.232, 6.497, 13.958], [0.626, 6.275, 16.01], [5.111, 0.823, 20.876], [6.093, 2.134, 15.603], [2.923, 3.577, 13.294], [10.391, 7.814, 20.662], [9.876, 7.439, 11.521], [1.505, 4.096, 17.159], [7.816, 5.898, 16.661], [10.076, 2.167, 15.726], [0.194, 6.096, 18.792], [5.412, 9.658, 18.938], [3.604, 2.788, 16.051], [2.904, 2.878, 18.804]]}, "structure_after_r2SCAN": {"cell_angstrom": [10.5, 10.5, 30.0], "elements": "Si Si O O Si O O Si O Si Si Si O O O O Si Si O O O O Si O O O O O Si O Si O O O O O Si O Si O Si O O O O O O O O O Si O Si Si Si Si O Si O O O O O Si Si O O O O O O Si O O O O O O Hf O O O O O Hf O O Hf O Hf O O Hf O O O Hf Hf O Hf Hf O O Hf O O O O Hf Hf O Hf Hf Hf O O O O Hf O O O O O O O Hf O Hf Hf O O Hf O O O O Hf Hf Hf O Hf O O Rb Rb Rb O U O Rb Rb O O O U Rb O O O O", "tags": "10011110111001011101001010100101101010011100011111101000111000010011101011221221211222222111112112122221121222212121111222111111212221212121112211111111111111111", "positions_angstrom": [[7.081, 4.654, 13.158], [10.06, 7.42, 6.444], [2.42, 7.739, 7.583], [3.621, 8.156, 9.905], [0.67, 0.836, 12.087], [0.642, 3.494, 9.564], [6.443, 5.703, 10.182], [6.4, 3.985, 6.991], [5.749, 9.882, 10.678], [2.702, 2.202, 16.927], [6.644, 2.205, 11.678], [7.18, 6.887, 6.138], [9.618, 8.591, 7.496], [5.302, 1.418, 12.202], [2.889, 2.609, 8.507], [0.694, 9.123, 9.732], [10.184, 3.522, 10.853], [7.276, 4.338, 9.782], [6.654, 5.325, 6.048], [0.184, 4.698, 11.863], [2.307, 5.9, 5.787], [6.117, 7.909, 5.407], [5.071, 5.462, 11.067], [0.992, 3.598, 6.981], [4.084, 4.521, 10.154], [8.722, 7.001, 5.578], [1.87, 7.995, 11.853], [6.251, 1.048, 8.555], [8.091, 9.01, 7.861], [6.885, 5.083, 14.668], [3.432, 8.661, 8.433], [1.76, 0.689, 10.813], [2.22, 5.263, 14.779], [0.709, 1.144, 8.428], [5.609, 4.774, 12.444], [4.889, 4.062, 7.56], [9.867, 5.985, 12.458], [2.571, 5.163, 8.261], [4.986, 8.916, 6.032], [9.598, 4.311, 15.848], [1.478, 0.02, 9.344], [10.391, 9.848, 12.079], [0.806, 8.001, 5.54], [0.138, 6.085, 7.205], [6.625, 2.439, 6.41], [6.3, 9.871, 13.48], [7.602, 1.115, 10.939], [8.262, 5.584, 12.532], [10.192, 2.08, 11.579], [8.731, 4.036, 10.367], [3.443, 8.075, 11.487], [2.778, 10.134, 8.426], [0.446, 8.551, 11.253], [1.266, 2.675, 8.316], [3.678, 4.028, 8.627], [6.469, 0.862, 6.93], [4.279, 6.709, 11.751], [5.388, 10.214, 12.259], [7.371, 3.032, 12.894], [7.447, 4.266, 8.19], [7.717, 10.283, 6.874], [4.834, 8.659, 7.639], [3.55, 8.438, 5.346], [6.867, 0.171, 9.831], [1.484, 5.181, 7.035], [7.299, 7.582, 7.624], [1.259, 1.098, 13.51], [7.939, 9.563, 9.351], [6.315, 3.187, 10.424], [5.354, 0.035, 6.005], [3.97, 9.358, 12.336], [2.321, 7.546, 5.968], [1.917, 0.759, 17.007], [0.543, 2.009, 18.9], [3.927, 3.757, 24.378], [6.372, 7.251, 24.425], [10.589, 0.185, 20.509], [6.692, 5.5, 22.613], [7.809, 0.252, 22.893], [5.335, 7.301, 20.522], [3.971, 5.496, 22.417], [8.106, 9.057, 18.813], [10.609, 3.843, 20.525], [9.226, 8.999, 22.416], [7.81, 3.751, 22.899], [9.18, 7.252, 24.374], [3.926, 0.252, 24.368], [2.56, 7.249, 22.895], [6.367, 0.247, 24.418], [9.561, 1.991, 20.31], [8.08, 7.21, 20.693], [1.813, 7.118, 16.777], [9.505, 8.966, 20.26], [8.203, 1.882, 18.818], [9.174, 0.254, 24.37], [6.822, 6.968, 16.947], [9.514, 5.525, 20.287], [10.474, 5.499, 24.002], [5.738, 5.457, 18.896], [2.561, 3.751, 22.899], [5.225, 8.997, 23.997], [6.691, 2.002, 22.611], [1.446, 9.0, 22.615], [6.81, 3.633, 19.15], [8.103, 0.234, 20.818], [6.371, 3.746, 24.429], [8.227, 5.45, 18.706], [9.219, 2.005, 22.417], [5.223, 5.498, 24.005], [2.557, 0.251, 22.897], [3.97, 2.007, 22.418], [4.264, 5.498, 20.324], [7.812, 7.249, 22.898], [4.24, 2.002, 20.295], [1.442, 5.499, 22.608], [2.822, 7.274, 20.722], [6.982, 3.792, 17.041], [5.351, 3.685, 20.586], [1.525, 0.129, 18.981], [9.178, 3.757, 24.375], [3.974, 8.997, 22.412], [1.44, 2.0, 22.608], [2.817, 0.343, 20.613], [0.376, 8.991, 18.655], [2.932, 5.519, 18.826], [5.703, 1.894, 18.778], [1.636, 7.274, 18.966], [9.543, 6.761, 16.392], [10.473, 8.999, 24.004], [1.573, 3.838, 19.074], [1.122, 7.247, 24.425], [1.116, 0.251, 24.426], [5.222, 2.0, 24.004], [2.885, 8.98, 18.759], [1.121, 3.747, 24.425], [8.097, 3.757, 20.729], [3.93, 7.25, 24.367], [4.203, 9.014, 20.282], [10.472, 2.0, 24.002], [6.764, 7.35, 19.068], [2.824, 3.705, 20.741], [6.835, 0.227, 19.288], [6.696, 8.998, 22.605], [9.22, 5.502, 22.416], [2.72, 9.556, 15.041], [4.426, 5.235, 16.377], [8.413, 8.485, 14.153], [10.409, 6.385, 13.897], [0.792, 5.662, 15.889], [5.359, 0.248, 20.669], [6.245, 1.549, 15.472], [3.049, 3.137, 13.164], [10.644, 7.217, 20.436], [9.93, 7.296, 11.441], [1.68, 3.534, 16.919], [8.001, 5.423, 16.543], [10.054, 1.643, 15.952], [0.413, 5.501, 18.526], [5.632, 9.084, 18.75], [3.809, 2.3, 15.816], [3.139, 2.349, 18.553]]}, "run_times": ["melt and quench of 2 cells with the learned potential PET-MAD, 64 runs (161 atoms): 2,244 to 7,553 s each on 4 vCPUs (AMD EPYC, Intel Xeon).", "r²SCAN relaxation, 122 runs (161 atoms): 326 to 2,683 s each on 16 vCPUs (AMD EPYC, Intel Xeon).", "HSE06 single point, 2 runs (161 atoms): 611 to 837 s each on 16 vCPUs (AMD EPYC)."]}